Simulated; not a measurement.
{"formula": "AuScOSe", "space_group": "P222_1", "property": "refractive index and optical absorption", "method": {"name": "r²SCAN by independent particles, moved to HSE06's gap, without excitons, local fields, phonons or spin–orbit coupling", "program": "dft", "known_error": "In our tests on 54 crystals with direct gaps over 1.2 eV, it missed the refractive index measured below the gap by 3% on average, while Abbe numbers were about a quarter too high, and absorption near the edge was often only half the measured."}, "notes": ["If p, d or f levels of Au form a band edge, spin–orbit coupling mixes them, which can brighten a weak or forbidden transition, though not one that parity forbids, and can shrink the spread between polarisations.", "The onsets share the error of HSE06's gap. In our tests on 150 semiconductors to which it gave 1 to 4 eV, HSE06 missed the measured gap by 0.3 eV on average, and was up to about 1 eV too narrow in ionic ones.", "Coordinates of k are in the reciprocal axes of the conventional cell.", "The remaining notes are on the crystal's structure and ground state.", "In our tests on compounds of Rh, Ir, Pd, Pt or Au with oxygen or a halogen, the gap in r²SCAN was typically 30 to 50% narrower than HSE06's, which may itself be too wide."], "caution": "Some of these results are doubtful; see the notes after them.", "values": {"refractive_index_at_long_wavelengths": 2.65, "electronic_permittivity": 7.01, "refractive_index_at_589_nm": 2.93, "refractive_index_at_589_nm_by_polarisation": {"along a": 2.96, "along b": 2.84, "along c": 2.98}, "birefringence_at_long_wavelengths": 0.017, "birefringence_at_589_nm": 0.141, "abbe_number": null, "onset_of_direct_absorption_at_1_per_μm_eV": 2.43, "onset_above_band_gap_eV": 0.27, "onset_of_direct_absorption_at_10_per_μm_eV": 2.83, "direct_absorption_at_589_nm_per_μm": 0, "efficiency_of_an_ideal_solar_cell_0.5_μm_thick_by_direct_absorption_percent": 13.2}, "structure": {"cell": {"a": 5.471, "b": 10.608, "c": 5.463}, "sites": [["Au", "2a", 0.333, 0, 0], ["Au", "2c", 0, 0.2347, 0.25], ["Sc", "2c", 0, 0.5842, 0.25], ["Sc", "2d", 0.5, 0.4145, 0.25], ["O", "2b", 0.2469, 0.5, 0], ["O", "2b", 0.7471, 0.5, 0], ["Se", "4e", 0.3123, 0.2266, 0.9472]], "relaxed_in": "r²SCAN", "starting_structure": "a calculated one from the Open Quantum Materials Database"}, "ground_state": {"method": "r²SCAN", "program": "dft", "energy_above_hull_meV_per_atom": 104, "magnetic_order": "none"}, "notes_on_the_results": {"notes": ["Every transition is moved up by 0.53 eV, which makes the least direct gap 2.21 eV, as in HSE06. The band gap in HSE06 is 2.16 eV, and without phonons nothing is absorbed between the two.", "The transition across r²SCAN's least direct gap, at a point near k = (0.5, 0, 0.46), is weak: its Kane energy 2|p|²/m is 0.03 eV, as a mean over polarisations (0.00 along a, 0.00 along b and 0.08 along c). The first transition at that point whose mean Kane energy is 1 eV or more lies 0.59 eV higher.", "Some polarisation reaches 1 per μm at 2.38 eV, and at 2.93 eV all of them do, a spread of 0.55 eV. By axis, it is first reached at 2.38 eV along a, 2.93 eV along b and 2.41 eV along c.", "Up to 9 eV, the mean ε₂, smoothed by 0.1 eV, has a peak of 9.9 at 4.6 eV.", "The mean index rises by 0.3572 from 656 to 486 nm, for an Abbe number of 5.4, which doesn't count, since the crystal absorbs at or near those wavelengths.", "Sunlight (AM1.5G) offers 11.3 mA/cm² above the band gap of 2.16 eV, of which a film 500 nm thick on a mirror, with no reflection at its front, absorbs 7.7. With only the radiative loss of a perfect absorber with that gap, a film's efficiency would be 13.2%.", "Spin–orbit coupling, which is left out, narrows the least direct gap by 0.07 eV, and may move the onsets by as much.", "The remaining notes are on the crystal's structure and ground state.", "The crystal's relaxation began in space group P2_1 with 16 atoms in the primitive cell, and ended within 0.03 Å of the higher symmetry of space group P222_1."]}, "run_times": {"this_property": ["HSE06 single point with band energies (16 atoms, 36 k-points, bands at 1 k-point): 33 s on 16 vCPUs (AMD EPYC).", "r²SCAN single point with independent-particle optics (16 atoms, 60 k-points, 30-point k-mesh for the optics, 186 bands, k·p interpolation between the k-points): 1.8 min on 4 vCPUs (AMD EPYC).", "r²SCAN single point with independent-particle optics (16 atoms, 60 k-points, 1 k-point for the optics, 46 empty bands): 51 s on 4 vCPUs (AMD EPYC).", "Together these used 19 vCPU-minutes."]}}